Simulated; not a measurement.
{"formula": "Cu2CoGaO4", "space_group": "P-3m1", "property": "electric field gradients and quadrupole couplings", "method": {"name": "r²SCAN+U (U = 2.3 eV on Co)", "program": "dft", "known_error": "In our tests on 74 crystals, none a known magnet or with a U, 83 quadrupole couplings lay typically 10% from the measured ones, but small ones can be far off, and in four salts with nearly degenerate d orbitals Fe's Mössbauer splittings were mostly 1.6 to 3 times too large."}, "notes": ["The gradients are for atoms at rest. Vzz is the tensor's principal value of largest size. A coupling is the size of eQVzz/h, for the isotope's tabulated quadrupole moment Q (Stone, IAEA, INDC(NDS)-0833, 2021). A site's number counts its element's sites in the structure's order.", "The remaining notes are on the crystal's structure and ground state.", "r²SCAN binds monovalent Cu in oxides too weakly against divalent Cu and the metal, by about 0.1 eV for each Cu atom in our test against measurement. So it makes Cu₂O unstable against CuO and Cu, though the real one is stable.", "r²SCAN+U puts Cu's and Ag's filled d levels too high, so such a compound's gap is typically 0.8 to 1.5 eV too narrow, and can close."], "structure": {"cell": {"a": 2.904, "c": 11.331}, "sites": [["Cu", "2d", "1/3", "2/3", 0.2452], ["Co", "1a", 0, 0, 0], ["Ga", "1b", 0, 0, 0.5], ["O", "2d", "1/3", "2/3", 0.0841], ["O", "2d", "1/3", "2/3", 0.4091]], "relaxed_in": "r²SCAN+U (U = 2.3 eV on Co)", "starting_structure": "a calculated one from the Open Quantum Materials Database"}, "values": {"sites": {"Cu": {"Vzz_1e21_V_per_m2": -7.88, "asymmetry": 0.0, "Vzz_axis": "along c (towards a neighbouring O)", "isotope": "63Cu", "quadrupole_coupling_size_MHz": 41.9, "highest_NQR_line_MHz": 21.0}, "Co": {"Vzz_1e21_V_per_m2": -0.54, "asymmetry": 0.0, "isotope": "59Co", "quadrupole_coupling_size_MHz": 5.52, "highest_NQR_line_MHz": 1.18}, "Ga": {"Vzz_1e21_V_per_m2": 2.01, "asymmetry": 0.0, "isotope": "69Ga", "quadrupole_coupling_size_MHz": 8.32, "highest_NQR_line_MHz": 4.16}, "O1": {"Vzz_1e21_V_per_m2": 1.07, "asymmetry": 0.0, "isotope": "17O", "quadrupole_coupling_size_MHz": 0.662, "highest_NQR_line_MHz": 0.199}, "O2": {"Vzz_1e21_V_per_m2": 2.73, "asymmetry": 0.0, "isotope": "17O", "quadrupole_coupling_size_MHz": 1.69, "highest_NQR_line_MHz": 0.507}}}, "ground_state": {"method": "r²SCAN+U", "program": "dft", "energy_above_hull_meV_per_atom": 21, "magnetic_order": "none"}, "notes_on_the_results": {"notes": ["By Löwdin's projections, Cu's d orbitals hold 9.65 electrons, and dxy + dx²−y² − (dxz + dyz)/2 − dz² is +0.29, with z along the axis of Vzz. These counts move charge from anions to cations, so they compare only between sites with like neighbours, and to about 0.03 electron. A positive imbalance makes Vzz more positive, but uneven p orbitals, which aren't counted, often outweigh it."]}, "run_times": {"this_property": ["r²SCAN+U single point with electric field gradients (8 atoms, 676 k-points): 12 s on 4 vCPUs (AMD EPYC).", "r²SCAN+U single point (8 atoms, 676 k-points): 10 s on 4 vCPUs (AMD EPYC).", "Together these used 88 vCPU-seconds."]}}